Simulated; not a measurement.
{"material": "amorphous C₇₅H₁₅B₁₀ at 2.943 g/cm³", "nominal_atomic_percent": {"B": 10.0, "C": 75.0, "H": 15.0}, "how_its_cells_were_made": "Learned potentials (NEPs) cooled 6 melts of about 112 atoms (starting temperature 4000 K) at 35 to 140 K/ps, at the stated density. Of several coolings of each, the amorphous one of lowest energy was annealed by the learned potential PET-MAD. The amorphous ones were 6 from NEP89. VASP, in r²SCAN+rVV10 without spin, then relaxed each glass's atoms at 0 K. Springs hindered gas molecules from forming while it was hot. The density is an input. So fast a quench leaves far more dangling bonds than a real film has, and the composition may really crystallise or unmix.", "cell": "Number 4 of 5. One cell's values scatter about the glass's.", "atoms_in_the_cell": {"B": 11, "C": 84, "H": 17}, "structure": {"method": "A learned potential's quench, last relaxed in r²SCAN+rVV10 by our DFT code.", "cubic_cell_side_angstrom": 8.645, "positions_angstrom": {"B": [[8.17, 4.17, 1.14], [7.3, 2.25, 8.27], [8.26, 1.32, 5.42], [1.39, 8.19, 4.38], [4.91, 1.59, 1.55], [2.8, 8.0, 6.85], [2.96, 7.99, 5.11], [6.43, 6.65, 6.35], [0.25, 7.38, 1.62], [3.85, 4.32, 3.9], [1.39, 4.71, 6.92]], "C": [[2.82, 4.36, 6.36], [3.95, 4.12, 8.53], [8.2, 2.19, 3.99], [3.66, 6.86, 8.63], [1.51, 5.84, 4.89], [2.27, 5.31, 1.35], [4.49, 6.03, 0.89], [6.71, 2.29, 3.57], [5.41, 3.75, 0.22], [6.15, 7.2, 2.25], [1.7, 3.43, 4.38], [4.04, 7.49, 4.19], [0.16, 5.48, 5.65], [4.03, 7.34, 7.34], [8.64, 7.81, 6.65], [1.98, 7.01, 5.62], [7.67, 4.6, 8.28], [2.41, 1.28, 1.09], [6.7, 4.39, 4.94], [1.39, 7.31, 6.91], [2.18, 6.4, 0.3], [4.08, 8.03, 1.02], [5.38, 7.83, 6.85], [8.36, 5.94, 8.05], [6.92, 0.95, 7.51], [5.63, 0.36, 7.88], [4.27, 4.12, 2.35], [2.29, 6.45, 2.55], [0.07, 1.88, 1.58], [8.01, 6.61, 0.7], [2.46, 4.61, 4.82], [0.82, 1.89, 6.62], [6.51, 8.24, 1.22], [0.73, 3.3, 7.31], [7.8, 7.71, 4.08], [5.52, 0.23, 5.6], [6.16, 4.81, 8.16], [7.78, 8.14, 0.61], [3.1, 2.9, 6.68], [2.31, 2.12, 4.42], [3.03, 2.99, 8.25], [5.37, 8.01, 4.41], [6.93, 4.72, 2.02], [6.79, 1.14, 6.03], [4.02, 4.85, 7.17], [1.54, 3.18, 0.0], [5.33, 0.17, 0.67], [4.32, 1.2, 5.55], [3.67, 4.84, 1.2], [6.26, 2.43, 2.05], [3.9, 1.94, 4.21], [7.96, 6.48, 6.64], [5.83, 5.97, 0.33], [8.12, 4.52, 4.95], [6.79, 6.07, 1.43], [2.71, 0.87, 2.49], [8.15, 0.12, 7.88], [7.48, 2.32, 1.17], [2.19, 1.83, 6.04], [8.63, 8.39, 5.15], [5.33, 4.99, 6.88], [3.05, 0.62, 6.03], [0.29, 1.39, 2.97], [0.25, 3.54, 4.12], [5.72, 3.8, 1.74], [7.93, 3.42, 7.49], [6.06, 3.31, 4.41], [1.67, 0.99, 3.54], [1.26, 6.06, 7.79], [4.65, 6.97, 2.01], [3.69, 6.81, 3.05], [4.07, 1.26, 2.89], [2.71, 8.53, 1.4], [8.59, 6.9, 3.14], [5.84, 5.43, 5.59], [1.12, 1.78, 0.55], [4.45, 2.61, 6.12], [1.23, 4.15, 1.21], [6.47, 7.64, 3.66], [0.74, 1.02, 7.92], [1.3, 6.7, 3.63], [1.79, 7.41, 1.39], [3.57, 1.84, 0.39], [4.62, 3.2, 4.68]], "H": [[1.54, 3.52, 2.05], [8.35, 0.47, 2.9], [5.26, 2.82, 6.78], [6.4, 2.14, 5.89], [4.65, 0.38, 3.15], [4.92, 1.07, 7.52], [7.0, 4.78, 3.09], [5.63, 2.74, 8.47], [5.97, 6.85, 8.39], [8.07, 5.96, 3.05], [0.2, 4.05, 3.14], [4.98, 5.66, 4.96], [6.31, 1.33, 3.85], [3.78, 3.14, 2.31], [3.72, 1.12, 8.26], [1.56, 0.33, 7.89], [7.5, 3.45, 6.5]]}}, "density": {"method": "It's an input.", "g_per_cm3": 2.94}, "pressure": {"method": "The static pressure at that density, in r²SCAN+rVV10 by our DFT code.", "known_error": "It was within 1.5 GPa of VASP's in 19 films. It depends on the quench, and isn't a prediction of a deposited film's stress.", "caution": "Some of these results are doubtful; see the notes after them.", "gpa": 19.6, "notes_on_the_results": {"caution": ["At this density the quenched network is strongly compressed, so the values below aren't those of a film that is free of stress."]}}, "thermal_conductivity": {"method": "Calculated by the harmonic theory of Allen and Feldman, in r²SCAN+rVV10 without spin, by our plane-wave PAW DFT code. That relaxed the cell's atoms again at its volume, to 0.003 eV/Å, and found its force constants by perturbation theory, at 500 eV and the k-point (¼, ¼, ¼). They were interpolated to 4×4×4 wavevectors, with the long-ranged forces of the Born charges. A mode's diffusivity sums its couplings to the others by the heat flux, and we gave that sum's delta function a Gaussian's standard deviation of 2.9 meV, which is four spacings of the lower half of the modes. The modes have Bose–Einstein statistics, and the structure is frozen at every temperature. Anharmonicity, the long free paths of sound waves, any electrons' heat and a film's interfaces are left out.", "known_error": "It failed its check, and can read far too low. For 17 films of silicon nitride, silicon and carbon at room temperature, it gave a median 0.7 of the measured value, and 0.4 to 1.0 for eight in ten. It told them apart no better than one constant does. Hydrogenated silicon came out at a third of the measured value, and a bulk diamond-like carbon at under a tenth. Three carbon films read 0.8 to 1.5 at room temperature, and 0.4 to 0.9 at 100 K.", "cautions": ["Some of these results are doubtful; see the notes after them."], "at_300_k_w_per_m_k": 2.17, "along_x_y_and_z_at_300_k_w_per_m_k": [2.77, 1.8, 1.94], "by_temperature_w_per_m_k": {"100 K": 0.49, "150 K": 0.946, "200 K": 1.4, "250 K": 1.82, "300 K": 2.17, "400 K": 2.7, "500 K": 3.05, "600 K": 3.29}, "notes_on_the_results": {"cautions": ["In this cell, halving or doubling the Gaussian changes the value at 300 K by 18%.", "In this cell, halving or doubling the Gaussian changes the value at 100 K by 50%."]}}, "dielectric_response": {"method": "Perturbation theory in r²SCAN+rVV10 by our DFT code, on a shifted 2×2×2 mesh, with the ions' part from the harmonic modes at Γ. One soft mode can dominate that part in a cell.", "known_error": "These weren't checked against measurements, and defect levels in a quenched cell's gap can inflate them. In 16 cells the electronic constant was a median 7% above that of a method in VASP, and the static one 11%.", "electronic_dielectric_constant": 9.36, "static_dielectric_constant": 11.2, "mean_born_charges_e": {"B": 1.09, "C": -0.14, "H": 0.01}}, "notes_on_the_results": {"remarks": ["One melt gave no relaxation. The relaxation stalled."]}, "run_times": ["r²SCAN+rVV10 relaxation, perturbation theory with a field and Allen–Feldman sums in our DFT code (112 atoms): 395 s on 16 vCPUs (AMD EPYC)."]}